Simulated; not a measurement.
{"material": "Cmcm ZrSi₂(001) on C2/m Hf₂Te(001)", "family": "joints between two conductors", "design": {"substrate": "Hf2Te", "film": "ZrSi2", "fit": 1}, "method": "One abrupt interface between two stoichiometric slabs in vacuum, at 0 K, with the film strained to the substrate. Indices are on the axes of each space group's standard setting. Each crystal was relaxed beforehand in r²SCAN+rVV10 in VASP. The learned potential PET-MAD ranked its faces and endings, and with D3 chose the arrangement, and but for magnetic metals and some other magnets set the film's thinning and inner displacements and each slab's far face, which DFT holds as they are. r²SCAN+rVV10 in our DFT code (PAW, 480 eV, dipole correction) relaxed up to 6 Å on each side of the interface, and the same atoms of each slab alone, for up to three pairs of endings. The values are those of the pair with the highest work of separation less the cost of its two cuts, which is the potential's less what the bare slabs gain in DFT.", "check_against_measurements": {"summary": "The works were compared with published values for 30 pairs. The 6 pairs of solid elements, whose values rest on estimated surface energies, were 0.27 J/m² off (root mean square), but the 24 of a metal on a carbide, nitride or boride, mostly measured as liquid drops and then raised by 28% (the median by which the solid metals' calculated surface energies exceed their liquids' measured surface tensions), were 1.3 J/m² too high on average, and their differences hardly beat predicting none (1.15 against 1.26 J/m²). The work functions of 41 faces, nearly all of elements, were 0.31 eV off, and 0.11 eV too low on average. Works between other compounds, and the distance, are unchecked. About a fifth of the library was added after this comparison: most of its magnets, ordered alloys and semimetals, every crystal of over 24 atoms, and those with Pr, Nd or a noble gas.", "properties": {"work of separation": {"bar": "missed, with an error in a change of 1.18 J/m², against a bar of 0.45 and 1.44 for predicting no change", "least_change_taken_as_resolved": "1.45 J/m²"}, "contact potential": {"bar": "missed, with an error in a change of 0.41 eV, against a bar of 0.30 and 0.82 for predicting no change", "least_change_taken_as_resolved": "0.45 eV"}}}, "warnings": ["Nothing tests how far the two crystals would react in time, or whether this interface could be grown. Other faces, endings or oxygen contents can give very different values."], "substrate": {"formula": "Hf2Te", "space_group": "C2/m", "lattice_lengths_A": [15.157, 3.735, 10.036], "face": "(001)", "cells_in_the_ending": 1, "outer_planes_before_relaxing": "HfTe, Te at 0.7 Å, Hf at 2.2 Å, Hf at 2.6 Å", "on_the_relaxed_bare_face": "each element's outermost atom lies at a depth of 0.0 Å for Te and 0.4 Å for Hf", "bare_work_function_eV": 3.46}, "film": {"formula": "ZrSi2", "space_group": "Cmcm", "lattice_lengths_A": [3.682, 14.811, 3.664], "face": "(001)", "cells_in_the_ending": 1, "outer_planes_before_relaxing": "ZrSi₂, ZrSi₂ at 1.8 Å", "on_the_relaxed_bare_face": "each element's outermost atom lies at a depth of 0.0 Å for Si and 0.2 Å for Zr", "note": "The lattice lengths are the unstrained crystal's, and the bare levels the strained film's.", "bare_work_function_eV": 4.46}, "fit": "1 cell of ZrSi₂(001) on 1 of Hf₂Te(001), with [100] along [010], in 28.3 Å² and 45 atoms; the film is strained by +2.3% and +1.4% in the plane and −0.9% along its normal", "values": {"work_of_separation_J_per_m2": 1.82, "shortest_distance_across_A": 2.7, "contact_potential_eV": 1.0}, "standard_errors": {}, "definitions": {"work_of_separation_J_per_m2": "The energy to part the interface into two relaxed slabs, with the film still strained.", "shortest_distance_across_A": "The shortest distance between an atom of the substrate and one of the film.", "contact_potential_eV": "The film's work function less the substrate's, on the bare faces that join."}, "search": ["the learned potential PET-MAD, with D3's dispersion, relaxed 32 placings, and has a work of separation of 2.20 J/m² for this one", "Hf₂Te ends, before relaxing and in one cell of its face, in HfTe, Te at 0.7 Å, Hf at 2.2 Å, Hf at 2.6 Å", "ZrSi₂ ends, before relaxing and in one cell of its face, in ZrSi₂, ZrSi₂ at 1.8 Å"], "other_endings": [], "bonding": "shortest distance across 2.70 Å (Si–Hf, the film's atom first); contacts within 1.17 times their covalent radii and 0.7 Å of both atoms' shortest: Si–Hf 10.6 per nm² at 2.70–3.02 Å, Zr–Te 3.5 per nm² at 3.28 Å", "structure": {"cell_A": [[3.735, 0.0, 0.0], [-1.867, 7.578, 0.0], [0.0, 0.0, 44.8]], "symbols": "Hf Te Te Hf Hf Hf Hf Hf Hf Te Te Hf Hf Te Te Hf Hf Hf Hf Hf Hf Te Te Hf Zr Si Si Zr Si Si Zr Si Si Zr Si Si Zr Si Si Zr Si Si Zr Si Si", "substrate_atoms": 24, "positions_from_the_learned_potential_A": [[1.87, 4.18, 7.41], [0.0, 2.06, 7.02], [0.0, 6.34, 7.7], [1.87, 1.33, 9.23], [-0.0, 3.8, 9.67], [1.87, 6.26, 10.03], [-0.0, 1.23, 11.59], [1.87, 3.68, 11.99], [0.0, 6.12, 12.39], [1.87, 1.16, 13.85], [1.87, 5.48, 14.54], [-0.0, 3.27, 14.56], [1.87, 4.16, 17.11], [-0.0, 1.95, 17.13], [0.0, 6.27, 17.82], [1.87, 1.31, 19.27], [0.0, 3.75, 19.68], [1.87, 6.2, 20.08], [-0.0, 1.23, 21.61], [1.87, 3.68, 22.09], [0.0, 6.15, 22.36], [1.87, 1.18, 23.86], [1.87, 5.51, 24.54], [0.0, 3.28, 24.97], [0.01, 0.17, 37.51], [1.88, 2.23, 37.78], [0.01, 5.66, 37.45], [0.01, 3.34, 35.89], [1.87, 1.02, 35.78], [1.87, 5.53, 35.83], [0.01, 0.14, 33.97], [1.87, 2.58, 34.0], [0.01, 5.54, 33.95], [0.0, 3.37, 32.18], [1.87, 0.98, 32.18], [1.87, 5.54, 32.18], [0.01, 0.15, 30.37], [1.87, 2.53, 30.36], [0.0, 5.56, 30.4], [0.0, 3.36, 28.55], [1.87, 0.95, 28.54], [1.87, 5.56, 28.55], [0.01, 0.16, 26.77], [1.87, 2.42, 26.69], [0.01, 5.56, 26.92]], "relaxed_positions_A": [[1.87, 4.18, 7.41], [0.0, 2.06, 7.02], [0.0, 6.34, 7.7], [1.87, 1.33, 9.23], [-0.0, 3.8, 9.67], [1.87, 6.26, 10.03], [0.0, 1.23, 11.59], [1.87, 3.68, 11.99], [0.0, 6.12, 12.39], [1.87, 1.16, 13.85], [1.87, 5.48, 14.54], [0.0, 3.27, 14.56], [1.87, 4.16, 17.11], [0.0, 1.95, 17.13], [0.0, 6.27, 17.82], [1.87, 1.31, 19.27], [0.0, 3.75, 19.68], [1.87, 6.2, 20.08], [-0.0, 1.26, 21.62], [1.87, 3.67, 22.05], [-0.0, 6.11, 22.38], [1.87, 1.23, 23.87], [1.87, 5.47, 24.54], [0.01, 3.25, 25.05], [0.01, 0.15, 37.65], [1.88, 2.22, 37.93], [0.02, 5.64, 37.6], [0.01, 3.32, 36.04], [1.88, 1.0, 35.92], [1.88, 5.52, 35.98], [0.01, 0.12, 34.11], [1.88, 2.56, 34.14], [0.01, 5.52, 34.1], [0.01, 3.35, 32.32], [1.88, 0.96, 32.32], [1.88, 5.52, 32.32], [0.01, 0.14, 30.49], [1.88, 2.51, 30.49], [0.02, 5.54, 30.52], [0.01, 3.34, 28.66], [1.88, 0.96, 28.66], [1.87, 5.53, 28.64], [0.01, 0.16, 26.92], [1.87, 2.37, 26.78], [0.01, 5.56, 27.0]], "largest_force_eV_per_A": 0.061}, "run_times": ["structure search with the learned potential PET-MAD and D3 (45 atoms): 88 s on 16 vCPUs (AMD EPYC).", "r²SCAN+rVV10 relaxation of a slab in our DFT code, 3 runs (21 to 45 atoms): 22 to 76 s each on 16 vCPUs (AMD EPYC, Intel Xeon).", "r²SCAN+rVV10 single point of a slab in our DFT code, 3 runs (21 to 45 atoms): 17 to 88 s each on 16 vCPUs (AMD EPYC)."]}